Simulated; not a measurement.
{"formula": "Pd3VTe4", "space_group": "P-43m", "property": "electric field gradients and quadrupole couplings", "method": {"name": "r²SCAN+rVV10", "program": "our DFT code", "known_error": "In our tests on 74 crystals, none a known magnet or with a U, 83 quadrupole couplings lay typically 10% from the measured ones, but small ones can be far off, and in four salts with nearly degenerate d orbitals Fe's Mössbauer splittings were mostly 1.6 to 3 times too large."}, "notes": ["The gradients are for atoms at rest. Vzz is the tensor's principal value of largest size. A coupling is the size of eQVzz/h, for the isotope's tabulated quadrupole moment Q (Stone, IAEA, INDC(NDS)-0833, 2021).", "Spin–orbit coupling is left out, which can move the gradients at and beside Te. In our tests it moved some heavy elements' by next to nothing, and Bi's in Bi₂Se₃ by over half.", "The gradient at Pd is what is left of large parts that cancel. In our repeats of gradients over 0.3 × 10²¹ V/m² that passed our other checks, our DFT code's and VASP's sizes differed by over a quarter at 3 of 36 sites of Pd and 12 of 55 of Pt.", "The gradients are those of the magnetic state, whose order, uneven filling of the orbitals or slight distortion can give a site a gradient or an asymmetry that the structure's symmetry forbids. Where it makes a site's atoms differ, the largest is given. An NQR line leaves out the hyperfine field of that order, which would split it.", "The remaining notes are on the crystal's structure and ground state.", "r²SCAN+rVV10 can give a metal moments that are too large, or that the real one lacks, and can choose the wrong order."], "caution": "Some of these results are doubtful; see the notes after them.", "structure": {"cell": {"a": 5.959}, "sites": [["Pd", "3c", 0, 0.5, 0.5], ["V", "1b", 0.5, 0.5, 0.5], ["Te", "4e", 0.2446, 0.2446, 0.2446]], "relaxed_in": "r²SCAN+rVV10", "starting_structure": "a calculated one, made by putting other elements into a structure from the Materials Project or the Crystallography Open Database and relaxing it with the learned potential PET-OMat"}, "values": {"sites": {"Pd": {"Vzz_1e21_V_per_m2": -3.33, "asymmetry": 0.0, "Vzz_axis": "along ⟨100⟩", "isotope": "105Pd", "quadrupole_coupling_size_MHz": 53.1, "highest_NQR_line_MHz": 15.9}, "V": {"Vzz_1e21_V_per_m2": 0.0}, "Te": {"Vzz_1e21_V_per_m2": -20.9, "asymmetry": 0.0}}}, "ground_state": {"method": "r²SCAN+rVV10", "program": "our DFT code", "energy_above_hull_meV_per_atom": 137, "magnetic_order": "ferromagnetic"}, "notes_on_the_results": {"notes": ["Among the atoms of Pd, Vzz lies along 3 different directions.", "By Löwdin's projections, Pd's d orbitals hold 9.29 electrons, and dxy + dx²−y² − (dxz + dyz)/2 − dz² is +0.06, with z along the axis of Vzz. These counts move charge from anions to cations, so they compare only between sites with like neighbours, and to about 0.03 electron. A positive imbalance makes Vzz more positive, but uneven p orbitals, which aren't counted, often outweigh it.", "At Te, a coarser mesh of k-points may change the gradient by up to a quarter, or by 0.04 × 10²¹ V/m² where it is small."]}, "run_times": {"this_property": ["Our DFT code, r²SCAN+rVV10 single point with electric field gradients, 2 runs (8 atoms, spin-polarised): 2.1 min (1,024 k-points) and 3.1 min (2,048 k-points) on 16 vCPUs (AMD EPYC).", "Our DFT code, r²SCAN+rVV10 single point (8 atoms, 500 k-points, spin-polarised): 59 s on 16 vCPUs (AMD EPYC).", "Together these used 99 vCPU-minutes."]}}